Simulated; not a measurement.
{"formula": "Sr2TaN3", "space_group": "Cmc2_1", "property": "point defect", "of": {"defect": "Li on Sr's site"}, "method": {"name": "DD-RSH-CAM supercell at one k-point, with the atoms held where r²SCAN left them after a search in PBEsol, and corrected for its size", "program": "VASP 6.6.1, with our DFT code for the band gap and the permittivities, and pydefect 0.10.1 for the correction", "known_error": "Four deep acceptors' levels were 0.4 to 1.2 eV deeper than measured."}, "notes": ["Charges from +1 to −1 were calculated, in a supercell of 72 atoms whose images lie 11.2 Å apart. There, at one mean-value k-point, away from Γ, VASP relaxed ten defect structures with PBEsol, and then, with r²SCAN, the best at each charge that the defect held. A relaxation stops, often at its first step in the second functional, once it is predicted to gain under 4 meV more in the first or 8 meV in the second, and that gain is counted. One that runs out of steps may have up to 50 meV left. The size correction (after Kumagai and Oba) uses a static permittivity of 9.3 to 12.9 by axis.", "VASP then ran DD-RSH-CAM on three of the defect's structures and on the perfect cell, with the atoms held. Those are the states that were stable in r²SCAN or might become so, and the hybrid hasn't tested any other charge. The valence-band top is the perfect cell's highest level, moved by r²SCAN's step from its k-point to the true top, and the gap of 3.9 eV is DD-RSH-CAM's by our DFT code. These values leave out spin–orbit coupling, which hardly changes the ground state's gap. DD-RSH-CAM's share of exact exchange falls from 100% at short range to 20% at long range, which is the inverse of the crystal's electronic permittivity, and is half way between at 0.4 Å. Where a band edge is made of d levels whose shell isn't full, DD-RSH-CAM's gap can be far too wide: by 1 to 3 eV in the monoxides from MnO to NiO (Liu et al., 2020, J. Phys.: Condens. Matter 32, 015502). In our tests it is 0.7 eV too wide in TiO₂, whose shell is empty, and in LiCoO₂, whose cobalt has no moment, it is 6.5 eV where HSE06 gives 4.2.", "Only the nearest neighbours are listed, so longer bonds may be left out.", "The remaining notes are on the crystal's structure and ground state.", "The gap in r²SCAN is typically 20 to 30% too narrow, by our tests."], "caution": "Some of these results are doubtful; see the notes after them.", "structure": {"cell": {"a": 11.783, "b": 6.869, "c": 5.579}, "sites": [["Sr", "8b", 0.1612, 0.1703, 0], ["Ta", "4a", 0, 0.345, 0.4732], ["N", "4a", 0, 0.3933, 0.1271], ["N", "8b", 0.1366, 0.198, 0.5318]], "relaxed_in": "r²SCAN", "starting_structure": "a guess, made by putting other elements into another crystal's structure, and relaxing or resizing it with learned potentials"}, "values": {"host_band_gap_eV": 3.88, "stable_charges": [0, -1], "further_charges_may_be_stable": true, "transition_levels": [{"charges": "0/-1", "above_valence_band_eV": 1.11, "below_conduction_band_eV": 2.77}]}, "ground_state": {"method": "r²SCAN", "program": "our DFT code", "energy_above_hull_meV_per_atom": 0, "magnetic_order": "none"}, "notes_on_the_results": {"notes": ["As the Fermi level rises through the gap, the defect's charge goes from 0 to −1. (0/−1) lies 1.11 eV above the valence-band top and 2.77 eV below the conduction-band bottom. No positive state was found to be stable in the gap (but no starting structure put a second hole into the first one's distortion).", "Counting from the valence-band top, the study from r²SCAN's energies, in HSE06's gap of 3.3 eV, has (0/−1) at 0.74 eV. That puts (0/−1) 2.55 eV below HSE06's conduction-band bottom. That study's energy at a charge of 0 isn't plain r²SCAN's, whose self-interaction tends to spread a carrier. The trapped hole's energy is taken from its orbital, as calculated in the same structure without that carrier.", "At a charge of −1, it has 3 N at 2.17 to 2.75 Å, where Sr had 5 N at 2.54 to 2.99 Å (of which 2 N are now 2.95 to 3.52 Å away), and lies 0.5 Å off the site. At a charge of 0, with one unpaired electron and 74% of the atoms' spin on two N, it has 3 N at 2.21 to 2.27 Å, where Sr had 5 N at 2.54 to 2.99 Å (of which 2 N are now 3.54 to 3.58 Å away), and lies 0.6 Å off the site.", "At a charge of 0, DD-RSH-CAM leaves a force of 1.1 eV/Å, net of any in the perfect cell, on an atom, so that state might gain up to some tenths of an eV by relaxing. With self-interaction taken out, the study in r²SCAN traps a hole 0.74 eV from the valence-band top, at a charge of 0. Methods can differ by half an eV or more on such a carrier, even on one structure."]}, "run_times": {"this_property": ["Our DFT code, r²SCAN DFPT permittivity and Born charges with their ground state (12 atoms, 72 k-points, further k-points of its own for the field's response): 15 s on 16 vCPUs (AMD EPYC).", "Our DFT code, RPA@r²SCAN dielectric matrix at one q-point with its ground state (12 atoms, 4 k-points, 942 empty bands, 150 eV screening cutoff): 25 s on 16 vCPUs (Intel Xeon).", "Our DFT code, DD-RSH-CAM single point (12 atoms, 48 k-points): 82 s on 16 vCPUs (Intel Xeon).", "Our DFT code, r²SCAN single point (12 atoms, 48 k-points): 14 s on 4 vCPUs (Intel Xeon).", "Our DFT code, HSE06 single point (12 atoms, 48 k-points): 53 s on 16 vCPUs (Intel Xeon).", "Our DFT code, r²SCAN single point with band energies (12 atoms, 90 k-points, bands at 4 k-points): 20 s on 4 vCPUs (Intel Xeon).", "Our DFT code, r²SCAN DFPT Γ-point phonons, permittivity and Born charges with their ground state (12 atoms, 72 k-points, further k-points of its own for the field's response): 28 s on 16 vCPUs (AMD EPYC).", "pydefect, finite-size charge corrections, 19 runs: 1 to 4 s each on 4 vCPUs, summing to 50 s.", "Its runs, timed or not, include those on the perfect crystal, and the semilocal search for the defect's structures."]}}